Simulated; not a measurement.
{"formula": "Cs3SrCd2Cl9", "space_group": "P-3m1", "property": "band gap", "method": {"name": "HSE06, without phonons or spin–orbit coupling, but for the values that name the coupling", "program": "dft"}, "values": {"band_gap_eV": 4.61, "gap_type": "indirect, but nearly direct", "valence_top_at": "L", "conduction_bottom_at": "Γ", "least_direct_gap_eV": 4.63, "least_direct_gap_at": "Γ", "band_gap_with_spin_orbit_eV": 4.6}, "structure": {"cell": {"a": 7.548, "c": 9.287}, "sites": [["Cs", "1a", 0, 0, 0], ["Cs", "2d", "1/3", "2/3", 0.3265], ["Sr", "1b", 0, 0, 0.5], ["Cd", "2d", "1/3", "2/3", 0.8428], ["Cl", "3e", 0.5, 0, 0], ["Cl", "6i", 0.1731, 0.8269, 0.6779]], "relaxed_in": "r²SCAN+rVV10", "starting_structure": "a calculated one from the Alexandria database"}, "ground_state": {"method": "r²SCAN+rVV10", "program": "dft", "energy_above_hull_meV_per_atom": 13, "band_gap_eV": 3.88, "magnetic_order": "none"}, "notes_on_the_results": {"notes": ["The gap with spin–orbit coupling is HSE06's, less the 0.01 eV that the coupling takes from the gap in r²SCAN on this structure."], "on_the_method": {"known_error": "In our tests on ten ionic halides to which it gave 4 to 6 eV, HSE06 was 1.1 to 2.6 eV narrower than the measured band gap."}}, "run_times": {"this_property": ["HSE06 single point with band energies (15 atoms, 18 k-points, bands at 2 k-points): 34 s on 16 vCPUs (Intel Xeon).", "r²SCAN single point, 2 runs (15 atoms): 13 s (18 k-points) and 22 s (100 k-points) on 4 vCPUs (Intel Xeon).", "r²SCAN single point with band energies, 2 runs (15 atoms, 18 k-points): 25 s (bands at 11 k-points) and 36 s (bands at 25 k-points) on 4 vCPUs (Intel Xeon).", "r²SCAN+SOC single point with band energies (15 atoms, 18 k-points, with a search for the band edges over many further k-points): 15 s on 16 vCPUs (Intel Xeon).", "Together these used 19 vCPU-minutes.", "Of these, the runs added for a study of the band edges with spin–orbit coupling (methods run: r²SCAN, r²SCAN+SOC) used 10 vCPU-minutes.", "A calculation may also rest on runs that weren't added for it."]}}